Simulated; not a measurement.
{"property": "adsorption energy", "adsorbate": "Cl", "adsorbate_name": "chlorine atom", "adsorbate_formula": "Cl", "surface": "bare Ni(111)", "series": ["Adsorption of single atoms on bare Ni(111), changing the element", "Adsorption of Cl on the close-packed faces of bare metals, changing the metal"], "definition": "The energy of the slab with one adsorbate, less those of the relaxed clean slab and the free adsorbate, so that a negative one means binding. It has no zero-point, thermal or spin–orbit term.", "method": "Plane-wave PAW DFT, with a dipole correction and Gaussian smearing of 0.2 eV, extrapolated to none. r²SCAN+rVV10 relaxed the slabs at a cutoff of 570 eV with a shifted 2×2 mesh, and their energies are single points with a shifted 3×3 mesh. rev-vdW-DF2, vdW-DF2 and RPBE each relaxed the lowest structure and its references again, with no search of its own (so a looser form may be lower in it) and with the slab scaled to its own lattice, at 510 eV (570 for vdW-DF2). The free adsorbate is in a box, at Γ with 0.01 eV of smearing. The DFT code's cutoffs are the middle of a smooth edge, and its single points have its search for lower electronic states. Its runs with the adsorbate are spin-polarised, with a free moment.", "slab": "The slab was cut from the bulk crystal, with 4 atomic layers. The lowest 2 are held at the bulk's places. Its cell has 64 Ni, and one adsorbate on one side, which is 1.20 per nm².", "search": "The learned potential PET-MAD with D3 and another learned potential proposed poses from 128 starts and 8 further moves. DFT took a few steps in 5 trials, and went on to relax 3. The search didn't look for reactions with the surface or for sites beneath it, which may lie lower. Starts were put in contact, so a barrier may lie between the gas and a structure here.", "known_errors": "Against 21 measured energies of atoms, CH₃, CO and NO on late transition metals, most at a higher coverage than ours, r²SCAN+rVV10 failed our check. It missed them by 0.55 eV on average (23% of their mean), always binding too strongly, and changes between like cases by 0.14 eV (38%). The other methods' errors in the energies were 20% in rev-vdW-DF2, 8% in vdW-DF2 and 8% in RPBE. For CO and NO alone r²SCAN+rVV10's error was 51%, and it put CO on another site on 4 of 5 metals where it is measured on top. None of those adsorbates had Cl. Against the RPA on its own structures, on Cu, Ru, Mo and TiN, r²SCAN+rVV10 bound molecules more strongly by 0.42 eV on average (44%, in 38 cases), and atoms and radicals by 0.45 eV (12%, in 17). rev-vdW-DF2 did so by 21% and 13%. In 70 random cases, two searches that were at least as thorough as this one differed by over 0.05 eV in five (by up to 1.2 eV, or about 50%), and in a sixth only one of them found a minimum with the molecule whole. So a lower structure is missed in a few per cent or more. In 25 cases, 1.3 to 2 times the area moved the energy by 0.02 eV on average (1%), and 0.19 at most. On ten metallic faces two more held layers moved CO's and O's energies by 0.06 eV on average (2%), and by 0.13 at most.", "adsorption_energy_eV": {"r²SCAN+rVV10": -3.91, "rev-vdW-DF2": -3.66, "vdW-DF2": -3.09, "RPBE": -3.14}, "the_same_from_half_of_Cl2_eV": {"r²SCAN+rVV10": -2.6, "rev-vdW-DF2": -2.24, "vdW-DF2": -1.95, "RPBE": -1.84}, "in_r²SCAN+rVV10": {"geometry": {"about": "A bond here is a distance within 0.4 Å of the sum of two covalent radii, or 0.3 Å with H.", "binding": "It is bonded to 3 Ni of the surface, in a hollow with no atom of the next layer beneath it.", "bonds_to_the_surface": {"adsorbate Cl to surface Ni": {"ang": [2.28, 2.29, 2.29], "bond_index_ICOBI": [0.23, 0.23, 0.23]}}, "height_of_its_lowest_Cl_over_the_outermost_Ni_ang": 1.8, "largest_move_in_the_slab_but_for_H_ang": {"Ni": 0.06}, "shortest_distance_to_its_periodic_images_ang": 9.8}, "parts_of_the_energy_eV": {"straining_the_slab": 0.09, "joining_the_two_in_those_shapes": -4.0}, "rVV10's_term_within_the_whole_eV": -0.18, "bader_charges_e": {"net_on_the_adsorbate's_atoms": -0.52, "at_its_closest_bonds_before_and_after": {"surface Ni": [-0.03, 0.12]}}, "work_function_clean_and_covered_eV": [4.99, 4.99], "d_band_centre_of_the_clean_site_from_the_fermi_level_eV": {"Ni": -1.88}, "moments_muB": {"free_adsorbate": 1.0, "clean_slab": 50.65, "slab_with_the_adsorbate": 50.35, "of_which_on_the_adsorbate_by_hirshfeld": 0.07, "sum_of_the_slab's_atoms'_sizes_clean_and_covered": [50.6, 50.3]}, "vibrations": {"about": "Harmonic and unscaled. The slab is fixed but for atoms bonded to the adsorbate (unless 6.5 or more times as heavy as their partner), so some modes are partly the slab's. The zero-point change is with all of it fixed. The adsorbed list has only modes with over 12% of their kinetic energy on the adsorbate. Modes against the surface are rough, and those under 100 cm⁻¹ aren't listed.", "adsorbed_per_cm": [299], "change_of_zero_point_energy_on_adsorption_eV": 0.03}, "other_relaxed_structures": [{"binding": "It is bonded to 3 Ni of the surface, in a hollow with an atom of the next layer beneath it.", "closest_bonds": ["adsorbate Cl to surface Ni, 2.29 Å", "adsorbate Cl to surface Ni, 2.30 Å"], "energy_from_the_same_zero_eV": -3.85}], "structure": {"about": "In Å, from the slab's nearest atom, with z along the outward normal.", "cell_ang": [[9.801, 0.0, 0.0], [-4.901, 8.488, 0.0], [0.0, 0.0, 23.0]], "adsorbate": ["Cl 1.26 -0.73 1.76"], "nearest_atoms_of_the_slab": ["Ni 0.00 0.00 0.00", "Ni 1.27 -2.19 0.00", "Ni 2.53 0.00 0.00", "Ni 1.27 2.14 -0.06", "Ni -1.22 -2.17 -0.06", "Ni 3.75 -2.17 -0.06", "Ni 0.04 -1.43 -2.03", "Ni 1.26 0.68 -2.03", "Ni 2.48 -1.43 -2.03", "Ni -1.19 2.11 -0.05"]}}, "as_the_other_functionals_relaxed_it": {"rev-vdW-DF2": {"lattice_longer_by_percent": 0.9, "bond_from_its_Cl_to_Ni_ang": 2.27}, "vdW-DF2": {"lattice_longer_by_percent": 4.4, "bond_from_its_Cl_to_Ni_ang": 2.39}, "RPBE": {"lattice_longer_by_percent": 2.5, "bond_from_its_Cl_to_Ni_ang": 2.32}}, "orbital_levels_from_the_vacuum_eV": {"about": "An empty level within 1.2 eV of the vacuum is left out.", "r²SCAN+rVV10": {"free_adsorbate": {"highest_filled": -8.41, "lowest_empty": -7.13}}}, "runs_below": "They are those on the slab with its adsorbate, and any that ran out of memory. The references' had like inputs, and are left out with their warnings. The first steps were stopped after six on purpose, which the DFT code can call a failure.", "run_times": ["relaxations with a learned potential, and not DFT (65 atoms): 2 s on one shared H100.", "search for poses with the learned potential PET-MAD-S 1.6.0 and D3 (65 atoms): 296 s on 16 vCPUs (AMD EPYC).", "r²SCAN+rVV10 first steps from several poses in the DFT code, 2 runs (65 atoms): 182 to 1,349 s each on 8 vCPUs (AMD EPYC).", "r²SCAN+rVV10 relaxation (65 atoms): 307 s on 8 vCPUs (AMD EPYC).", "r²SCAN+rVV10 forces at displaced structures, for vibrations, in the DFT code (65 atoms): 4,341 s on 8 vCPUs (AMD EPYC).", "r²SCAN+rVV10 single point, 2 runs (65 atoms): 502 to 1,092 s each on 16 vCPUs (AMD EPYC, Intel Xeon).", "rev-vdW-DF2 relaxation (65 atoms): 204 s on 8 vCPUs (AMD EPYC).", "rev-vdW-DF2 single point (65 atoms): 204 s on 16 vCPUs (AMD EPYC).", "vdW-DF2 relaxation (65 atoms): 248 s on 8 vCPUs (AMD EPYC).", "vdW-DF2 single point (65 atoms): 227 s on 16 vCPUs (AMD EPYC).", "RPBE relaxation (65 atoms): 154 s on 8 vCPUs (AMD EPYC).", "RPBE single point (65 atoms): 211 s on 16 vCPUs (AMD EPYC)."]}